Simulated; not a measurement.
{"formula": "KGeON", "space_group": "Pca2_1", "property": "large polarons", "method": {"name": "r²SCAN, by Fröhlich's model and Feynman's solution of it, from the band masses, the Born charges and the vibrations at Γ", "program": "dft", "known_error": "In our tests on six simple semiconductors and halides, the electrons' coupling lay within 20% of the value that follows from measurements in five (listed by Devreese, arXiv:cond-mat/0004497) and was half of it in CuCl (whose measured phonon we took from memory), and holes, edges of d or f bands and compounds of Pb, Bi or Po weren't tested."}, "notes": ["Masses are in electron masses, at the polar phonons' energy from each band edge, and α is the Fröhlich coupling. The model leaves out short-range forces, which can trap a carrier whatever its α.", "Here k is in the reciprocal vectors of the cell that is given.", "The remaining notes are on the crystal's structure and ground state.", "The gap in r²SCAN is typically 20 to 30% too narrow, by our tests."], "caution": "Some of these results are doubtful; see the notes after them.", "values": {"electron_frohlich_coupling": 1.72, "electron_polaron_binding_meV": 94, "electron_polaron_mass_m_e": 0.5, "hole_frohlich_coupling": 5.21, "hole_polaron_binding_meV": 299, "hole_polaron_mass_m_e": 15, "mean_longitudinal_polar_phonon_meV": 53}, "structure": {"cell": {"a": 5.744, "b": 8.073, "c": 5.23}, "sites": [["K", "4a", 0.0461, 0.1372, 0], ["Ge", "4a", 0.091, 0.5949, 0.0302], ["O", "4a", 0.0295, 0.8044, 0.9964], ["N", "4a", 0.127, 0.5413, 0.3748]], "relaxed_in": "r²SCAN", "starting_structure": "a calculated one from the Materials Project"}, "ground_state": {"method": "r²SCAN", "program": "dft", "energy_above_hull_meV_per_atom": 0, "magnetic_order": "none"}, "notes_on_the_results": {"notes": ["ε∞ is 3.36 and ε₀ is 7.80, and 1/ε∞ − 1/ε₀, as a mean over directions, is 0.168. The longitudinal polar modes that screen most lie between 17 and 104 meV. One mean stands for them only roughly.", "Electrons, at Γ: the conductivity mass is 0.36, and α uses ⟨√m⟩² = 0.37. Summed over the polar modes, α is 1.72, and with a mean phonon of 53 meV the length √(ħ/2mω) is 14.0 Å. The polaron is bound by 93.7 meV, and its mass is 0.50.", "Holes, at a point near k = (0.07, 0, 0): the conductivity mass is 3.2, and α uses ⟨√m⟩² = 3.3. Summed over the polar modes, α is 5.21, and with a mean phonon of 53 meV the length √(ħ/2mω) is 4.6 Å. The polaron is bound by 299 meV, and its mass is 15. So heavy a carrier, with so short a length, may really be a small polaron, which this model doesn't describe."]}, "run_times": {"this_property": ["r²SCAN DFPT Γ-point phonons, permittivity and Born charges with their ground state (16 atoms, 36 k-points, further k-points of its own for the field's response): 3.5 min on 4 vCPUs (Intel Xeon Platinum 8375C).", "r²SCAN single point with band energies, 2 runs (16 atoms, 36 k-points): 5 s (bands at 56 k-points) and 12 s (bands at 98 k-points) on 16 vCPUs.", "Together these used 18 vCPU-minutes."]}}